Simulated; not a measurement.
{"formula": "MgCdNp2O8", "space_group": "Cmmm", "property": "band gap", "method": {"name": "HSE06, without phonons or spin–orbit coupling", "program": "dft", "known_error": "We have no test on such magnets, and in our tests on four magnetic dioxides of actinides HSE06 missed the measured gap by 0.3 eV on average."}, "notes": ["Whether the gap is direct is judged in the zone of the magnetic cell, which is twice as large as the crystal's primitive cell and folds its bands.", "Spin–orbit coupling, which is left out, splits a partly filled f shell, and may change this gap markedly.", "The remaining notes are on the crystal's structure and ground state.", "A partly filled 5f shell has several states in r²SCAN, and a calculation can end in one that is up to 0.1 eV per atom above the lowest, with another gap and another ranking of the magnetic orders.", "The ground state's moments on neptunium are the spins alone, without the orbital moments that spin–orbit coupling brings. The real moments on neptunium, and their order, may be quite different, or they may vanish.", "r²SCAN puts the filled 5f levels of neptunium too high and the empty ones too low, so the real gap may be much wider than r²SCAN's, as it was by 1.5 to 2 eV in our tests of three dioxides.", "r²SCAN can choose the wrong magnetic order, or give one to a crystal that really has none."], "values": {"band_gap_eV": 3.2, "gap_type": "indirect", "least_direct_gap_eV": 3.3, "band_gap_with_spin_orbit_eV": null}, "structure": {"cell": {"a": 6.628, "b": 6.867, "c": 6.946}, "sites": [["Mg", "2a", 0, 0, 0], ["Cd", "2d", 0, 0, 0.5], ["Np", "4l", 0, 0.5, 0.2457], ["O", "4i", 0, 0.3094, 0], ["O", "4j", 0, 0.3182, 0.5], ["O", "8o", 0.2103, 0, 0.2346]], "relaxed_in": "r²SCAN", "starting_structure": "a calculated one from the Alexandria database"}, "ground_state": {"method": "r²SCAN", "program": "dft", "energy_above_hull_meV_per_atom": 8, "band_gap_eV": 1.4, "band_gap_with_spin_orbit_eV": 1.16, "magnetic_order": "antiferromagnetic"}, "notes_on_the_results": {"notes": ["HSE06 with spin–orbit coupling isn't set up here for magnets. The change that the coupling makes in r²SCAN would leave a gap of 2.96 eV, but what it does to this partly filled shell there needn't hold in HSE06."]}, "run_times": {"this_property": ["HSE06 single point with band energies, 2 runs (24 atoms, 30 k-points, bands at 7 k-points, spin-polarised): 3.9 to 5.3 min each on 16 vCPUs (AMD EPYC).", "PBEsol+U single point, 2 runs (24 atoms, 12 k-points, spin-polarised): 25 s each on 4 vCPUs (Intel Xeon).", "PBEsol+U search for the lowest filling of the orbitals (24 atoms, 12 k-points, spin-polarised, light settings): 24 s on 4 vCPUs (Intel Xeon).", "Together these used 2.5 vCPU-hours."]}}